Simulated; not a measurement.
{"formula": "AgGaTe2", "space_group": "I-42d", "property": "sound speeds, the Debye temperature, and rough estimates of the thermal conductivity", "method": {"name": "Christoffel's equation for sound, starting from the crystal as relaxed in PBEsol", "program": "dft", "run_in": "PBEsol", "by_quantity": ["Debye temperature, longitudinal speed of sound, transverse speed of sound: PBEsol, from the elastic constants"], "in_general": "The elastic constants, from strained cells in the ground state's own method, give the speeds and the Debye temperature. Cahill's model gives the conductivity of a glass, and Slack's formula a rough one for the crystal, with no scattering calculated and the anharmonicity guessed from Poisson's ratio. In our test on 51 measured crystals, with r²SCAN's elastic constants, Slack's was typically off by a factor of 2.6, either way. The ground state's own program gives the stresses. Our own scripts fit the elastic constants to them, and apply the published formulas."}, "structure": {"cell": {"a": 6.272, "c": 12.132}, "sites": [["Ag", "4a", 0, 0, 0], ["Ga", "4b", 0, 0, 0.5], ["Te", "8d", 0.2636, 0.25, 0.125]], "relaxed_in": "PBEsol", "starting_structure": "a measured one from the Crystallography Open Database"}, "values": {"longitudinal_sound_speed_of_a_polycrystal_in_km/s": 3.49, "shear_sound_speed_of_a_polycrystal_in_km/s": 1.74, "Debye_mean_of_the_sound_speeds_in_km/s": 1.93, "highest_sound_speed_in_any_direction_in_km/s": 3.7, "lowest_sound_speed_in_any_direction_in_km/s": 1.36, "acoustic_impedance_of_a_polycrystal_in_MRayl": 21.0, "Debye_temperature_from_the_elastic_constants_in_K": 186, "least_lattice_thermal_conductivity_at_300_K_by_Cahill's_model_in_W/(m_K)": 0.39, "lattice_thermal_conductivity_at_300_K_by_Slack's_formula_in_W/(m_K)": 1.3}, "notes_on_the_results": {"notes": ["Sound, from the elastic constants by the DFT code's PBEsol: in a polycrystal 3.49 km/s lengthwise and 1.74 in shear, from a bulk modulus of 49.1 GPa, a shear modulus of 18.3 GPa and a density of 6.02 g/cm³. Its acoustic impedance is 21.0 MRayl.", "The three waves' speeds in km/s are 3.30, 2.06 and 2.02 along a; 3.20, 2.02 and 2.02 along c. Over all directions they range from 1.36 to 3.70.", "Debye temperature: 186 K, from a mean speed of 1.93 km/s, which is over the single crystal's directions and weights the slowest waves most.", "Cahill's model gives 0.39 W/(m K) at 300 K for the conductivity that its lattice would have as a glass, which is roughly the least that it could have.", "Slack's formula gives 1.3 W/(m K) at 300 K, for 8 atoms in the primitive cell and a Grüneisen parameter of 2.01, which is only guessed from Poisson's ratio, 0.33. No scattering of phonons was calculated."]}, "run_times": {"this_calculation": ["PBEsol relaxation in a fixed cell for the elastic constants, 4 runs (8 atoms, 11×11×11 k-mesh): from 47 s (4 steps) to 1.7 min (6 steps) on 16 vCPUs (AMD EPYC), summing to 5.0 min."]}}